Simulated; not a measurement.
{"formula": "BaAl4S7", "space_group": "Pmn2_1", "property": "point defect", "of": {"defect": "La on Ba's site"}, "method": {"name": "r²SCAN supercell at one k-point, searched from several starting structures in PBEsol, corrected for its size, and set against HSE06's band edges", "program": "VASP 6.6.1, with our DFT code for the band edges and the permittivity, and pydefect 0.10.1 for the correction", "known_error": "Twenty donors' levels were 0.15 eV from measured ones on average, but the seven deeper than 0.1 eV were 0.4 off and the worst 1.4; formation energies were 0.5 eV off for Schottky and Frenkel pairs, nearly all in halides, and a like calculation of neutral oxygen vacancies was 0.8 eV off."}, "notes": ["Charges from +1 to −3 were calculated, in a supercell of 96 atoms whose images lie 12.5 Å apart. There, at one mean-value k-point, away from Γ, VASP relaxed 22 defect structures with PBEsol, and then, with r²SCAN, the best at each charge that the defect held. A relaxation stops, often at its first step in the second functional, once it is predicted to gain under 4 meV more in the first or 8 meV in the second, and that gain is counted. One that runs out of steps may have up to 50 meV left. The size correction (after Kumagai and Oba) uses a static permittivity of 11.4 to 14.5 by axis.", "This La has its usual valence at a charge of +1, so at −3 the last electrons may be trapped on the host's atoms beside it. Only the nearest neighbours are listed, so longer bonds may be left out.", "The remaining notes are on the crystal's structure and ground state.", "The gap in r²SCAN is typically 20 to 30% too narrow, by our tests."], "caution": "Some of these results are doubtful; see the notes after them.", "values": {"stable_charges": null, "transition_levels": null, "formation_energy_with_fermi_level_at_valence_band_top_eV": null, "formation_energy_with_fermi_level_in_mid_gap_eV": null}, "structure": {"cell": {"a": 14.908, "b": 6.253, "c": 5.924}, "sites": [["Ba", "2a", 0, 0.1566, 0], ["Al", "4b", 0.1194, 0.6711, 0.4009], ["Al", "4b", 0.2479, 0.1848, 0.4179], ["S", "2a", 0, 0.856, 0.5152], ["S", "4b", 0.1168, 0.3283, 0.5058], ["S", "4b", 0.1193, 0.6939, 0.0232], ["S", "4b", 0.2511, 0.1672, 0.0286]], "relaxed_in": "r²SCAN", "starting_structure": "a measured one from the Crystallography Open Database"}, "ground_state": {"method": "r²SCAN", "program": "our DFT code", "energy_above_hull_meV_per_atom": 0, "magnetic_order": "none"}, "notes_on_the_results": {"notes": ["The band edges are HSE06's, by our DFT code, 4.2 eV apart. Aligned by the mean electrostatic potential, HSE06's valence-band top lies 0.46 eV below r²SCAN's, and its conduction-band bottom 0.11 eV above r²SCAN's, whose gap is 3.58 eV with the supercell's settings. Unless it is said below, a deep level stays put while those edges move, so its depth changes by that edge's shift.", "The defect's levels aren't settled, since at a charge of −1 a run didn't finish or didn't settle.", "The study goes on without counting those runs of the defect, so none of the numbers below is settled. As the Fermi level rises through the gap, the defect's charge goes from +1 to 0, then −1, then −3. (+1/0) lies 3.15 eV above the valence-band top and 1.00 eV below the conduction-band bottom. (0/−1) lies 3.56 eV above the valence-band top and 0.59 eV below the conduction-band bottom. (−1/−3) lies 4.13 eV above the valence-band top and 0.02 eV below the conduction-band bottom. It takes more than one electron at once, but there the charge −2 lies 0.09 eV higher, so near that a negative U isn't shown. A missing state could only deepen the donor level.", "At a charge of +1, it has 8 S at 2.94 to 3.80 Å, where Ba had 12 S at 3.40 to 3.80 Å (of which 4 S are now 4.11 to 4.15 Å away), and lies 0.7 Å off the site. At a charge of 0, with one unpaired electron and 79% of the atoms' spin on one La, it has 7 S at 2.91 to 3.92 Å and 1 Al at 3.48 Å, where Ba had 12 S at 3.40 to 3.80 Å (of which 5 S are now 3.87 to 4.51 Å away), and lies 0.9 Å off the site. At a charge of −1, it has 7 S at 2.86 to 3.92 Å and 2 Al at 3.16 to 3.22 Å, where Ba had 12 S at 3.40 to 3.80 Å (of which 5 S are now 4.11 to 4.74 Å away), and lies 1.1 Å off the site. At a charge of −3, it has 4 S at 2.80 to 3.08 Å and 2 Al at 3.17 Å, where Ba had 12 S at 3.40 to 3.80 Å (of which 8 S are now 3.70 to 5.26 Å away), and lies 1.6 Å off the site, and one S atom has moved 1.1 Å away from the defect's site.", "Formation energy, not settled: 0.49 eV with the Fermi level in mid-gap (−1.59 eV at the valence-band top and 0.94 eV at the conduction-band bottom), under the conditions of growth that favour the defect most, with chemical potentials, counted from the elements at 0 K, of −3.45 eV for La and −3.87 eV for Ba, in equilibrium with elemental Al, solid Al₂S₃ from the Materials Project and solid La₃Al₅S₁₂ from Alexandria. Where the energy is below zero, the defect would form until it had moved the Fermi level.", "At a charge of 0 the defect can capture a hole from the valence-band top, which frees 3.15 eV. Its luminescence isn't settled, since its levels aren't, so these numbers are only for information. The atoms then move, by 6.6 amu^½ Å in mass-weighted distance, and give 0.67 eV to phonons, so the emission peaks at 2.48 eV. Of that relaxation, 0.18 eV is the correction for the cell's size, mostly for the ions' polarisation beyond it. The motion and its forces are only those within the cell. By the forces that set off that motion, the phonons' mean energy is 35 meV, and so the Huang–Rhys factor is 19. That makes the band 0.36 eV wide at half its height in the cold, and 0.47 eV at 300 K. The two states' parabolas cross 2.3 eV up, which is the classical barrier to capture without light. Any error in HSE06's gap passes into these energies.", "At a charge of −1 at least one starting structure didn't settle, or rearranged the whole cell, and is left out. Where La has a partly filled d or f shell, its levels are less sure, since r²SCAN misplaces such a shell. That near the conduction-band bottom, and at so high a charge, (−1/−3) may not lie in the gap at all, given the error of the correction for the cell's size."]}, "run_times": {"this_property": ["Our DFT code, r²SCAN single point (24 atoms, 18 k-points): 18 s on 4 vCPUs (AMD EPYC).", "Our DFT code, HSE06 single point with band energies (24 atoms, 12 k-points, bands at 3 k-points): 92 s on 16 vCPUs (AMD EPYC).", "Our DFT code, r²SCAN single point with band energies (24 atoms, 36 k-points, bands at 4 k-points): 26 s on 4 vCPUs (AMD EPYC).", "Our DFT code, r²SCAN DFPT Γ-point phonons, permittivity and Born charges with their ground state (24 atoms, 18 k-points, further k-points of its own for the field's response): 72 s on 16 vCPUs (AMD EPYC).", "Our DFT code, r²SCAN DFPT Γ-point phonons with their ground state (24 atoms, 72 k-points): 2.1 min on 16 vCPUs (AMD EPYC).", "pydefect, finite-size charge corrections, 24 runs: 2 to 3 s each on 4 vCPUs (AMD EPYC), summing to 63 s.", "Its runs, timed or not, include those on the perfect crystal, and any on an element, but not those behind its hull of competing phases."]}}